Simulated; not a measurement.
{"formula": "Pb3SnTe4", "space_group": "Pmn2_1", "property": "surface energy and band edges", "of": {"face": "(0 1 0)", "termination": "2 Te, with 2 Pb at 0.15 Å beneath it as cut"}, "method": {"name": "r²SCAN+rVV10 on a slab, with HSE06 for the band edges that are marked so", "program": "dft", "known_error": "In our tests on ten faces, ionisation energies were on average 0.4 eV off in HSE06 and 0.8 in r²SCAN, and up to 1.1 and 1.7 too low (MgO), and seven faces' affinities 0.3 and 0.4 eV off on average, and up to 0.9 and 1.2; the surface energy is untested."}, "notes": ["The cut breaks 6.9 Pb–Te (3.37 Å) bonds per nm², for the two new faces together.", "The slab is bare and stoichiometric. A learned potential (PET-OMat) chose its cut and starting positions, from which r²SCAN+rVV10 relaxed it, with its middle held. A reconstruction may have been missed.", "The remaining notes are on the crystal's structure and ground state.", "The ground state's two gaps alone don't show whether spin–orbit coupling has inverted the bands.", "Without spin–orbit coupling, the gap in r²SCAN+rVV10 of a compound of Pb, Bi or Po can be far wider than the real one, as it is in PbTe and Bi₂Te₃.", "With spin–orbit coupling a gap in r²SCAN+rVV10 is usually too narrow, unless the bands are inverted, so it needn't be nearer the real one than the gap without."], "caution": "Some of these results are doubtful; see the notes after them.", "structure": {"cell": {"a": 8.939, "b": 10.896, "c": 6.515}, "sites": [["Pb", "2a", 0, 0.1804, 0], ["Pb", "4b", 0.2262, 0.6602, 0.0023], ["Sn", "2a", 0, 0.8448, 0.514], ["Te", "2a", 0, 0.1789, 0.4941], ["Te", "2a", 0, 0.8781, 0.9784], ["Te", "4b", 0.2256, 0.6465, 0.493]], "relaxed_in": "r²SCAN+rVV10", "starting_structure": "a calculated one from the Alexandria database", "slab": {"atoms": 32, "thickness_A": 21.8, "surface_cell": {"a": 6.51, "b": 8.94, "gamma": 90.0}}}, "values": {"surface_energy_J_per_m2": null, "ionisation_energy_eV": 4.5, "electron_affinity_eV": 3.65, "ionisation_energy_hse06_eV": 4.56, "electron_affinity_hse06_eV": 3.43, "gap_at_face_eV": 0.85, "tensile_surface_stress_averaged_over_directions_N_per_m": 0.3, "outer_atoms_move_out_from_slab_middle_A": {"Te": 0.12}}, "ground_state": {"method": "r²SCAN+rVV10", "program": "dft", "energy_above_hull_meV_per_atom": 155, "magnetic_order": "none"}, "notes_on_the_results": {"notes": ["Relaxed in a learned potential, the crystal would itself distort in this face's cell. That may have lowered the surface energy by up to 0.03 J/m², so it isn't given as a value. The slab's free planes may have distorted too, so its other values are less sure.", "The surface stress isn't converged with thickness: a thinner slab gives 0.1 N/m.", "The values leave out spin–orbit coupling, which takes the crystal's gap from 0.85 to 0.58 eV, and can move both band edges. If it inverts the bands, the real face may have states that cross the gap.", "Another cut of this face, which the learned potential puts about as low or lower, wasn't calculated to the end or failed a check.", "The remaining notes are on the crystal's structure and ground state.", "Another structure of this formula, one from the Materials Project in space group P4/mmm, lies 151 meV per atom below the crystal."]}, "run_times": {"this_property": ["The learned potential PET-OMat, first guess at the structure, which DFT may not use (16 atoms): 14 s on 4 vCPUs (AMD EPYC).", "The learned potential PET-OMat, screening and relaxations of candidate slabs, 4 runs (at most 128 atoms): from 30 s (1 face) to 3.3 min (14 faces) on 16 vCPUs, summing to 5.7 min.", "r²SCAN+rVV10 relaxation in a fixed cell, 9 runs (cell with vacuum): from 23 s (16 atoms, 12 k-points, 5 steps) to 4.3 min (48 atoms, 12 k-points, 10 steps) on 16 vCPUs (AMD EPYC), summing to 16 min.", "r²SCAN+rVV10 single point, 5 runs (16 atoms): from 24 s (6 k-points, cell with vacuum) to 43 s (50 k-points) on 4 vCPUs (AMD EPYC), summing to 2.9 min.", "r²SCAN+rVV10 single point, 13 runs: from 15 s (16 atoms, 60 k-points) to 82 s (48 atoms, 15 k-points, cell with vacuum) on 16 vCPUs (AMD EPYC), summing to 8.9 min.", "r²SCAN+rVV10 single point with band energies, 4 runs (cell with vacuum): from 50 s (32 atoms, 20 k-points, bands at 16 k-points) to 2.4 min (48 atoms, 15 k-points, bands at 17 k-points) on 16 vCPUs (AMD EPYC), summing to 6.4 min.", "r²SCAN+rVV10 single point with band energies, 2 runs (16 atoms, bands at 1 k-point): 24 s (32 k-points) and 26 s (36 k-points) on 4 vCPUs (AMD EPYC).", "HSE06 single point with band energies (16 atoms, 36 k-points, bands at 7 k-points): 58 s on 32 vCPUs (AMD EPYC).", "HSE06 single point, 2 runs (16 atoms, 6 k-points, cell with vacuum): 38 to 45 s each on 16 vCPUs (AMD EPYC).", "Together these used 11 vCPU-hours.", "These runs were for 7 cuts of its faces together."]}}